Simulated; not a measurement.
{"formula": "NaVH3BP2O10", "space_group": "C2/c", "property": "band gap and magnetic moments under pressure", "method": {"name": "r²SCAN+U (U = 1 eV on V), from cells of slightly less and more volume with the shape and atoms relaxed, at 0 K", "program": "dft", "known_error": "In our tests of r²SCAN on nine mostly stiff crystals without moments, the gap's dE/d ln V was on average 1.0 eV from the measured one and its dE/dP 7 meV per GPa, though a soft crystal's error per GPa can be many times that, and those tests say nothing of a magnet's slopes."}, "notes": ["The remaining notes are on the crystal's structure and ground state.", "In our tests on oxides, the gap in r²SCAN with a U missed measured ones by 0.5 eV on average, and was about as often too wide as too narrow.", "r²SCAN+U can choose the wrong magnetic order, or give one to a crystal that really has none."], "caution": "Some of these results are doubtful; see the notes after them.", "structure": {"cell": {"a": 10.396, "b": 8.25, "c": 9.13, "beta": 116.09}, "sites": [["Na", "4e", 0, 0.1338, 0.25], ["V", "4c", 0.25, 0.25, 0], ["H", "4d", 0.25, 0.25, 0.5], ["H", "8f", -0.0146, 0.3251, 0.9233], ["B", "4e", 0, 0.5263, 0.25], ["P", "8f", 0.2217, 0.0687, 0.6758], ["O", "8f", 0.0588, 0.3759, 0.8998], ["O", "8f", 0.1122, 0.4182, 0.2511], ["O", "8f", 0.1613, 0.197, 0.5386], ["O", "8f", 0.171, 0.102, 0.1115], ["O", "8f", 0.1721, 0.1047, 0.8063]], "relaxed_in": "r²SCAN+U (U = 1 eV on V)", "starting_structure": "a measured one from the Crystallography Open Database"}, "values": {"gap_slope_with_pressure_meV_per_GPa": -10.1, "gap_slope_with_log_volume_eV": 0.61, "least_direct_gap_slope_with_log_volume_eV": 0.68, "log_moment_slope_with_log_volume": 0.09, "hydrostatic_bulk_modulus_GPa": 60.5}, "ground_state": {"method": "r²SCAN+U", "program": "dft", "energy_above_hull_meV_per_atom": 0, "band_gap_eV": 1.75, "magnetic_order": "antiferromagnetic"}, "notes_on_the_results": {"notes": ["With 2% less and more volume (steps of 0.02 in ln V), and the shape and atoms relaxed, in the same magnetic order, the pressure changes by +1.26 and −1.16 GPa, which is a bulk modulus of 60.5 GPa. Each 1% of volume changes a by 0.44%, b by 0.35% and c by 0.15%, and the angles too.", "The r²SCAN+U gap changes by −11 meV when squeezed and by +13 meV when stretched, so dE/d ln V is 0.61 eV and dE/dP is −10.1 meV per GPa.", "The least direct gap changes by −14 meV when squeezed and by +13 meV when stretched, so its dE/d ln V is 0.68 eV and its dE/dP is −11.2 meV per GPa.", "The integral of the spin density's size, which is 0.12 μB per atom, changes by −0.11% when squeezed and by +0.24% when stretched, so d ln m/d ln V is 0.09.", "A slope of under 1 eV in the volume is within the method's error, so even its sign is unsure."]}, "run_times": {"this_property": ["r²SCAN+U relaxation in a fixed cell, 9 runs (36 atoms, 128 k-points, spin-polarised): from 2.2 min (5 steps) to 4.8 min (11 steps) on 16 vCPUs (AMD EPYC), summing to 31 min.", "r²SCAN+U single point with band energies, 3 runs (36 atoms, 128 k-points, bands at 60 k-points, spin-polarised): 52 to 76 s each on 16 vCPUs (AMD EPYC), summing to 3.2 min.", "Together these used 9.1 vCPU-hours."]}}